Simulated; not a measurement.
{"formula": "CdS", "space_group": "P6_3mc", "property": "point defect", "of": {"defect": "N on S's site", "site": ["S", "2b", "1/3", "2/3", 0.9584]}, "method": {"name": "HSE06 supercell at one k-point, with the atoms held where r²SCAN+rVV10 left them after a search in PBEsol, and corrected for its size", "program": "VASP 6.6.1, with our DFT code for the band gap and the permittivities, and pydefect 0.10.1 for the correction", "known_error": "Only two deep acceptors' levels were checked, which were 0.06 and 0.13 eV deeper than measured; it binds localised holes less deeply than our study in r²SCAN, by up to 2 eV in the widest gaps."}, "notes": ["Charges from +3 to −1 were calculated, in a supercell of 84 atoms whose images lie 11.0 Å apart. There, at one mean-value k-point, away from Γ, VASP relaxed 18 defect structures with PBEsol, and then, with r²SCAN+rVV10, the best at each charge that the defect held. A relaxation stops, often at its first step in the second functional, once it is predicted to gain under 4 meV more in the first or 8 meV in the second, and that gain is counted. One that runs out of steps may have up to 50 meV left. The size correction (after Kumagai and Oba) uses a static permittivity of 8.8 to 8.9 by axis. Of three sites it is on the one that is lowest at a charge of −1, by 0.02 and 0.02 eV in PBEsol. Its other charges were started only there, and on another site its levels may differ.", "VASP then ran HSE06 on six of the defect's structures and on the perfect cell, with the atoms held. Those are the states that were stable in r²SCAN or might become so, and the hybrid hasn't tested any other charge. The valence-band top is the perfect cell's highest level, moved by r²SCAN's step from its k-point to the true top, and the gap of 2.2 eV is HSE06's by our DFT code.", "The remaining notes are on the crystal's structure and ground state.", "A crystal with this formula and space group has been made, but this one began from another, predicted structure, and needn't have the same arrangement of atoms.", "The gap in r²SCAN+rVV10 is typically 20 to 30% too narrow, by our tests."], "caution": "Some of these results are doubtful; see the notes after them.", "values": {"host_band_gap_eV": 2.17, "stable_charges": null, "transition_levels": [{"charges": "+3/+2", "above_valence_band_eV": 0.24, "below_conduction_band_eV": 1.93}, {"charges": "+2/0", "above_valence_band_eV": null, "below_conduction_band_eV": null}, {"charges": "0/-1", "above_valence_band_eV": 0.61, "below_conduction_band_eV": 1.56}]}, "structure": {"cell": {"a": 4.139, "c": 20.245}, "sites": [["Cd", "2a", 0, 0, 0], ["Cd", "2b", "1/3", "2/3", 0.1665], ["Cd", "2b", "1/3", "2/3", 0.8332], ["S", "2a", 0, 0, 0.1252], ["S", "2b", "1/3", "2/3", 0.2917], ["S", "2b", "1/3", "2/3", 0.9584]], "relaxed_in": "r²SCAN+rVV10", "starting_structure": "a calculated one from the Alexandria database"}, "ground_state": {"method": "r²SCAN+rVV10", "program": "our DFT code", "energy_above_hull_meV_per_atom": 0, "magnetic_order": "none"}, "notes_on_the_results": {"notes": ["The study in r²SCAN has these doubts. The closed shell at a charge of +1 came out unstable beside a stable open one, from whose structure it wasn't started. So a lower form or spin of it may have been missed, and its energy and levels aren't settled. The hybrid ran only on its structures, so a level beside a charge of +1 isn't settled here either.", "As the Fermi level rises through the gap, the defect's charge seems to go from +3 to +2, then 0, then −1. (+3/+2) lies 0.24 eV above the valence-band top and 1.93 eV below the conduction-band bottom. (+2/0) isn't settled, and came out 0.48 eV above the valence-band top and 1.69 eV below the conduction-band bottom. It takes more than one electron at once (negative U), and there the charge +1 lies 0.23 eV higher. (0/−1) lies 0.61 eV above the valence-band top and 1.56 eV below the conduction-band bottom.", "Counting from the valence-band top, the study from r²SCAN+rVV10's energies, in the same gap, has (+3/+2) at 0.07 eV; (+2/0) unsettled at 0.19 eV; (0/−1) at 0.70 eV. That study's energy at a charge of 0 isn't plain r²SCAN's, whose self-interaction tends to spread a carrier. The trapped hole's energy is taken from its orbital, as calculated in the same structure without that carrier. Not all of that study's levels are settled.", "At a charge of −1, it has 4 Cd at 2.16 Å, where S had 4 Cd at 2.53 Å. At a charge of 0, with one unpaired electron and 64% of the atoms' spin on one N, it has 4 Cd at 2.20 to 2.25 Å, where S had 4 Cd at 2.53 Å. At a charge of +2, with one unpaired electron and 74% of the atoms' spin on one N, it has 1 S at 1.66 Å and 2 Cd at 2.18 to 2.30 Å, where S had 4 Cd at 2.53 Å (of which 2 Cd are now 3.98 to 4.88 Å away), and lies 2.0 Å off the site, and one S atom has moved 0.8 Å towards the defect's site. At a charge of +3, it has 1 S at 1.60 Å and 2 Cd at 2.18 to 2.24 Å, where S had 4 Cd at 2.53 Å (of which 2 Cd are now 3.41 to 4.46 Å away), and lies 1.3 Å off the site, and one S atom has moved 2.0 Å towards the defect's site, and two S have formed a bond of 2.34 Å.", "At a charge of +3, HSE06 leaves a force of 0.8 eV/Å, net of any in the perfect cell, on an atom, so that state might gain up to some tenths of an eV by relaxing. With self-interaction taken out, the study in r²SCAN traps a hole 0.70 eV from the valence-band top, at a charge of 0. Methods can differ by half an eV or more on such a carrier, even on one structure.", "That near the valence-band top, and at so high a charge, (+3/+2) may not lie in the gap at all, given the error of the correction for the cell's size.", "At a charge of +2 it has moved so far that it is really an interstitial beside a vacancy. Only the nearest neighbours are listed, so longer bonds may be left out."]}, "run_times": {"this_property": ["Our DFT code, r²SCAN single point, 2 runs (12 atoms): 14 s (72 k-points) and 17 s (162 k-points) on 4 vCPUs (Intel Xeon).", "Our DFT code, r²SCAN single point with band energies, 2 runs (12 atoms, 72 k-points): 14 s (bands at 3 k-points) and 25 s (bands at 32 k-points) on 4 vCPUs (Intel Xeon).", "Our DFT code, HSE06 single point (12 atoms, 72 k-points): 48 s on 16 vCPUs (AMD EPYC).", "Our DFT code, r²SCAN single point with band energies (12 atoms, 98 k-points, bands at 4 k-points): 17 s on 4 vCPUs (AMD EPYC).", "Our DFT code, r²SCAN DFPT Γ-point phonons, permittivity and Born charges with their ground state (12 atoms, 98 k-points, 200-point k-mesh for the density and further k-points of its own for the field's response): 59 s on 16 vCPUs (AMD EPYC).", "pydefect, finite-size charge corrections, 28 runs: 2 to 4 s each on 4 vCPUs, summing to 71 s.", "Its runs, timed or not, include those on the perfect crystal, and the semilocal search for the defect's structures."]}}